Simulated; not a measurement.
{"material": "amorphous Ge₂₄Se₆₀S₁₆", "family": "selector and phase-change alloys", "design": {"base": "Se", "second": "Ge", "second_percent": 24, "third": "S", "third_percent": 16, "fourth": null, "fourth_percent": 0}, "nominal_atomic_percent": {"Ge": 24.0, "S": 16.0, "Se": 60.0}, "method": "One cell of this glass, which learned potentials quenched from the melt and DFT then relaxed. One cell's values scatter about the glass's. The melts were cooled under a load, which was chosen to bring six trial glasses near their measured densities. So fast a quench leaves more disorder than a real glass has, and the composition may really crystallise or unmix. VASP then calculated the cells in r²SCAN+rVV10 at one k-point, without spin. A cell counts as relaxed if no force is over 0.15 eV/Å. A learned potential proposes how the ions follow a strain or a field, and directions in which it slides are pinned. That can leave one cell's modulus a fifth too high. The moduli are Voigt's averages, an upper bound. Neighbours are counted within 0.4 Å of the sum of their covalent radii but not across four-membered rings, and their means are over the atoms. The mean bond length averages each kind of bond's median. The formation energy is from the elements' crystals and molecules, whose runs had their own cutoff and k-meshes, with no correction. The electrons' responses are plain r²SCAN's. The spectrum is of independent electrons on a finer mesh, with the empty bands raised by HSE06's shift. Tauc's line is fitted where α is 100,000 to 400,000 per cm. The index is at 1550 nm, from that spectrum alone. The index leaves out the defects' absorption, below the Tauc gap or under 0.25 eV in r²SCAN. A nearly gapless cell's index can be a fifth from the others'.", "check_against_measurements": {"summary": "Against measurements on chalcogenide films and glasses, this method's mean error, and its root-mean-square error in a change, were: density 3% low and 4% (32 cases, and 1 with no value); Young's modulus 14% low and 20% (32 cases); index 7% high and 11% (18 cases); dielectric constant κ 4% high and 24% (8 cases, and 2 with no value); Tauc gap 22% low and 29% (27 cases). Over amorphous materials of all sorts, they were 1% high and 2% for 50 bond lengths, and 1% high and 13% for 53 coordination numbers. Between like materials the Tauc gap did no better than predicting no change. There were too few cases to judge dielectric constant κ. No formation energy or thermal conductivity was compared.", "properties": {"density": {"bar": "met", "least_change_taken_as_resolved": "10%"}, "Young's modulus": {"bar": "missed, with an error in a change of 20%, against a bar of 13% and 44% for predicting no change", "least_change_taken_as_resolved": "22%"}, "refractive index": {"bar": "missed, with an error in a change of 11%, against a bar of 3.5% and 22% for predicting no change", "least_change_taken_as_resolved": "13%"}, "mean bond length": {"bar": "missed, with an error in a change of 2.7% among films, against a bar of 2% and 22% for predicting no change", "least_change_taken_as_resolved": "4%"}, "mean coordination number": {"bar": "missed, with an error in a change of 13% (15% among films), against a bar of 10% and 69% for predicting no change", "least_change_taken_as_resolved": "17%"}}, "failed": {"Tauc gap, between like materials": "an error in a change of 29%, against a bar of 9% and 24% for predicting no change"}}, "atoms_in_the_cell": {"Ge": 24, "S": 16, "Se": 60}, "density_g_per_cm3": 3.701, "youngs_modulus_gpa": 12.897, "mean_coordination": 2.48, "mean_bond_length_angstrom": 2.342, "formation_energy_ev_per_atom": -0.135, "bulk_modulus_gpa": 10.3, "shear_modulus_gpa": 4.994, "failures": [], "structure_from_the_learned_potential": {"cubic_cell_side_angstrom": 14.579, "positions_angstrom": {"Ge": [[13.44, 7.066, 3.106], [7.051, 7.01, 12.382], [5.686, 9.547, 3.529], [3.309, 0.138, 12.82], [5.14, 5.175, 14.424], [5.051, 9.052, 14.575], [4.95, 3.348, 6.041], [11.086, 13.683, 8.234], [10.734, 5.724, 3.351], [10.706, 11.257, 12.588], [11.668, 8.217, 10.786], [13.855, 7.579, 8.128], [6.03, 9.433, 7.011], [3.285, 11.368, 7.582], [2.136, 14.534, 1.551], [13.381, 0.505, 6.206], [10.629, 10.679, 2.471], [2.451, 12.46, 10.715], [1.06, 6.651, 5.874], [4.545, 6.69, 5.164], [9.657, 5.59, 12.062], [2.484, 11.585, 14.084], [4.739, 2.315, 0.424], [10.054, 13.72, 0.03]], "S": [[14.381, 5.561, 7.356], [3.057, 6.149, 6.739], [8.903, 12.327, 13.306], [4.263, 12.841, 13.676], [12.058, 10.418, 14.142], [2.508, 0.113, 10.747], [0.234, 4.842, 12.755], [13.588, 3.37, 13.301], [3.261, 4.025, 0.218], [5.257, 5.675, 12.281], [11.995, 12.873, 11.688], [11.755, 6.347, 12.012], [6.266, 1.573, 5.58], [8.573, 6.352, 13.872], [11.882, 7.084, 4.713], [1.062, 11.91, 12.398]], "Se": [[12.229, 14.063, 13.555], [0.297, 3.404, 10.049], [0.433, 7.742, 10.184], [0.205, 8.83, 6.306], [9.849, 12.922, 2.273], [3.536, 0.665, 7.555], [6.028, 11.13, 5.281], [8.149, 0.813, 8.493], [0.891, 5.903, 3.652], [1.453, 0.898, 14.087], [11.122, 11.344, 7.9], [2.731, 2.682, 6.559], [13.378, 14.312, 8.445], [9.774, 9.574, 11.254], [3.92, 9.144, 7.991], [5.006, 12.771, 8.451], [11.862, 13.979, 4.818], [4.734, 14.531, 5.647], [8.245, 6.536, 10.382], [5.844, 4.393, 7.984], [9.69, 3.22, 11.987], [2.928, 11.728, 5.237], [5.054, 4.673, 4.059], [8.852, 1.194, 0.342], [9.209, 9.725, 4.17], [4.32, 0.747, 2.162], [8.903, 11.478, 7.174], [2.768, 9.228, 14.008], [10.072, 0.085, 6.293], [10.504, 9.229, 0.606], [6.645, 7.394, 6.027], [1.91, 3.726, 11.773], [1.302, 11.74, 8.79], [13.36, 2.155, 11.247], [5.202, 1.497, 12.835], [1.686, 12.186, 1.655], [3.618, 8.417, 3.849], [8.414, 6.099, 3.13], [5.638, 10.82, 1.51], [5.413, 7.051, 1.223], [13.684, 9.394, 11.178], [1.029, 0.098, 5.093], [0.657, 12.313, 5.251], [7.667, 10.003, 8.612], [8.055, 4.286, 7.145], [13.207, 2.827, 6.421], [9.65, 14.386, 10.0], [12.805, 3.283, 4.177], [4.763, 11.828, 10.602], [11.52, 7.741, 8.447], [6.671, 3.633, 0.788], [12.806, 10.764, 3.47], [7.952, 8.44, 2.68], [9.155, 3.008, 8.704], [12.235, 5.768, 1.505], [14.079, 9.225, 2.276], [0.424, 0.937, 2.944], [10.387, 2.8, 14.227], [10.468, 3.477, 4.083], [6.481, 9.288, 12.686]]}}, "structure_relaxed_by_dft": {"cubic_cell_side_angstrom": 14.641, "positions_angstrom": {"Ge": [[13.556, 7.086, 3.172], [7.004, 7.055, 12.562], [5.961, 9.389, 3.641], [3.114, 0.166, 12.945], [5.015, 5.29, 0.016], [5.109, 9.146, 0.242], [4.931, 3.43, 6.126], [11.056, 13.718, 8.104], [10.838, 5.728, 3.329], [10.927, 11.349, 12.509], [11.759, 8.141, 10.879], [13.961, 7.682, 8.157], [6.089, 9.499, 7.091], [3.365, 11.376, 7.774], [2.044, 14.534, 1.616], [13.452, 0.543, 6.27], [10.911, 10.799, 2.285], [2.376, 12.427, 10.886], [1.127, 6.722, 5.913], [4.526, 6.819, 5.274], [9.526, 5.501, 11.988], [2.497, 11.603, 14.237], [4.552, 2.384, 0.501], [10.131, 13.84, 14.408]], "S": [[14.422, 5.658, 7.354], [3.062, 6.166, 6.858], [9.04, 12.266, 13.294], [4.162, 13.038, 13.882], [12.467, 10.766, 14.001], [2.335, 0.031, 10.867], [0.098, 4.697, 12.823], [13.45, 3.21, 13.092], [3.121, 4.125, 0.348], [5.1, 5.867, 12.512], [11.952, 13.043, 11.412], [11.669, 6.105, 11.829], [6.228, 1.636, 5.658], [8.569, 6.165, 13.911], [11.92, 7.152, 4.695], [1.0, 11.864, 12.579]], "Se": [[12.16, 14.38, 13.176], [0.373, 3.385, 9.967], [0.479, 7.657, 10.219], [0.28, 8.921, 6.331], [10.499, 13.146, 2.009], [3.53, 0.739, 7.703], [5.97, 11.213, 5.442], [8.14, 0.815, 8.333], [0.927, 5.898, 3.713], [1.289, 0.916, 14.271], [11.165, 11.385, 7.754], [2.72, 2.747, 6.671], [13.38, 14.287, 8.442], [9.922, 9.564, 11.361], [4.049, 9.171, 8.219], [4.983, 12.834, 8.747], [11.98, 14.164, 4.773], [4.738, 14.618, 5.836], [8.065, 6.623, 10.462], [5.828, 4.406, 8.105], [9.59, 3.114, 11.919], [3.119, 11.79, 5.429], [5.083, 4.764, 4.174], [8.797, 1.14, 0.252], [9.077, 9.916, 3.57], [4.169, 0.812, 2.256], [8.944, 11.375, 6.986], [2.916, 9.296, 13.965], [10.135, 0.18, 6.187], [11.062, 9.336, 0.426], [6.672, 7.413, 6.155], [1.83, 3.662, 11.821], [1.309, 11.674, 8.921], [13.384, 2.128, 11.008], [4.955, 1.605, 12.941], [1.617, 12.184, 1.72], [3.586, 8.577, 4.113], [8.569, 6.266, 2.982], [5.502, 10.927, 1.683], [5.339, 7.093, 1.459], [13.82, 9.133, 11.508], [1.079, 0.044, 5.216], [0.759, 12.339, 5.371], [7.783, 10.095, 8.642], [8.029, 4.391, 7.228], [13.339, 2.878, 6.49], [9.582, 14.377, 9.856], [12.932, 3.326, 4.241], [4.695, 11.821, 10.851], [11.646, 7.939, 8.503], [6.539, 3.633, 0.818], [12.924, 10.721, 3.612], [8.73, 8.316, 1.863], [9.165, 2.982, 8.651], [12.392, 5.789, 1.526], [14.293, 9.254, 2.452], [0.303, 0.729, 3.061], [10.272, 2.789, 14.183], [10.591, 3.493, 4.114], [6.703, 9.326, 13.088]]}}, "run_times": ["melt and quench on a learned NEP in LAMMPS, and an anneal on PET-MAD-S 1.6, 6 runs (100 atoms): 1,118 to 1,384 s each on 4 vCPUs (AMD EPYC).", "r²SCAN+rVV10 relaxation in VASP, 6 runs (100 atoms): 465 to 2,096 s each on 16 vCPUs (AMD EPYC).", "r²SCAN response to a field in VASP, 4 runs (100 atoms): 1,029 to 2,728 s each on 16 vCPUs (AMD EPYC, Intel Xeon).", "r²SCAN+rVV10 force constants in VASP, 3 runs (100 atoms): 573 to 852 s each on 16 vCPUs (AMD EPYC).", "r²SCAN+rVV10 elastic constants in VASP, 6 runs (100 atoms): 1,197 to 1,751 s each on 16 vCPUs (AMD EPYC).", "HSE06 levels in VASP, 4 runs (100 atoms): 177 to 273 s each on 16 vCPUs (AMD EPYC).", "r²SCAN optical spectrum in VASP, 4 runs (100 atoms): 732 to 993 s each on 16 vCPUs (AMD EPYC)."]}